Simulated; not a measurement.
{"formula": "Fe5Rh2Pt", "space_group": "I4/mmm", "property": "plasma frequency and Fermi velocity", "method": {"name": "r²SCAN", "program": "The DFT code and BoltzTraP2 26.3.1", "known_error": "In our tests on 28 metals, its plasma frequencies missed the measured ones by 13% in the median and were mostly too high, most of all in the magnets Fe and FeSn, at 1.7 and 2.6 times the measured."}, "notes": ["BoltzTraP2 interpolated the bands from 1183 irreducible k-points. The sums over the Fermi surface are at 300 K, without spin–orbit coupling. The plasma frequency is Drude's, unscreened. All electrons are taken to have one mean free path λ, which isn't calculated. Correlations that make electrons heavier are left out.", "These are the figures of the magnetic order that is given, and can change much with that order.", "The remaining notes are on the crystal's structure and ground state.", "r²SCAN puts the magnetic metals Cr, Fe and Co too low in energy beside many of their compounds, so one that has been made can seem unstable, most of all where that element is among its competing phases.", "The magnetic orders were compared without spin–orbit coupling, which is strong on Rh, and can change which is lowest.", "r²SCAN can give a metal moments that are too large, or that the real one lacks, and can choose the wrong order."], "caution": "The crystal's structure or ground state is in some doubt; see the notes after the results.", "values": {"plasma_frequency_eV": 5.28, "rms_fermi_velocity_1e5_m_per_s": 4.44, "resistivity_times_mean_free_path_1e-16_ohm_m2": 10.8, "lowest_plasma_frequency_eV": 5.27, "highest_plasma_frequency_eV": 5.31, "resistivity_times_mean_free_path_along_best_axis_1e-16_ohm_m2": 10.2, "resistivity_times_mean_free_path_along_worst_axis_1e-16_ohm_m2": 12.3, "spin_polarisation_of_current_percent": 63}, "structure": {"cell": {"a": 4.215, "c": 11.907}, "sites": [["Fe", "2a", 0, 0, 0], ["Fe", "8g", 0, 0.5, 0.1243], ["Rh", "4e", 0, 0, 0.2501], ["Pt", "2b", 0, 0, 0.5]], "relaxed_in": "r²SCAN", "starting_structure": "a calculated one from the Alexandria database"}, "ground_state": {"method": "r²SCAN", "program": "dft", "energy_above_hull_meV_per_atom": 32, "magnetic_order": "ferromagnetic"}, "notes_on_the_results": {"notes": ["The plasma frequency is 5.27 eV in the ab plane and 5.31 along c, with a root mean square of 5.28.", "The resistivity times λ is 10.2 × 10⁻¹⁶ Ω m² in the ab plane and 12.3 along c, with a harmonic mean of 10.8.", "The mean plasma frequency is 4.77 eV for the majority spin and 2.26 eV for the minority spin, which add in squares. In these sums the two spins have 0.14 and 0.58 states per eV and atom, with root-mean-square velocities of 9.19 and 2.11 × 10⁵ m/s. With one relaxation time, the current's spin polarisation is 63%, in favour of the majority spin.", "The remaining notes are on the crystal's structure and ground state.", "The crystal's relaxation moved far from the starting structure."]}, "run_times": {"this_property": ["r²SCAN single point with band energies, 10 runs (8 atoms, 864 k-points, spin-polarised): from 13 s (bands at 180 k-points) to 33 s (bands at 394 k-points) on 16 vCPUs, summing to 3.2 min.", "BoltzTraP2, band interpolation and Boltzmann transport, 4 runs (8 atoms, 16 bands): from 36 s (525 irreducible k-points) to 47 s (1,183 irreducible k-points) on 4 vCPUs (AMD EPYC), summing to 2.7 min.", "Together these used 62 vCPU-minutes."]}}